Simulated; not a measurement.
{"formula": "Rb2CoI4", "space_group": "P2_1/m", "property": "phonon spectrum", "method": {"name": "harmonic phonons by finite displacements in r²SCAN+U+rVV10", "program": "Our DFT code for the forces and phonopy 4.13 for the interpolation, with our own scripts for the force constants and sums", "known_error": "In our tests of r²SCAN, 11 of 136 crystals with a measured structure had an imaginary mode, and in 7 crystals whose lowest mode was at 20i to 73i cm⁻¹, VASP's lay within 9 cm⁻¹ of it."}, "notes": ["Its magnetic state has less symmetry than its space group, as has any distortion that comes with it, which can split modes, and where it makes two kinds of one named point, the softer is listed.", "The LO–TO splitting is from Born charges and ε∞ found by perturbation theory in our DFT code with PBEsol+U, on the crystal as relaxed in PBEsol+U, with a U of 3.32 eV on Co, so the longitudinal modes and the highest frequency are less sure than the rest.", "The optical frequencies at Γ are without the shift of the longitudinal modes.", "The zone's boundary is listed only where a wave doubles the cell.", "Wavevectors q are in the reciprocal axes of the conventional cell.", "The values leave out spin–orbit coupling.", "The remaining notes are on the crystal's structure and ground state.", "In our tests on five chlorides and bromides, the gap in r²SCAN with a U was up to 1.5 eV too narrow.", "With spin–orbit coupling a gap in r²SCAN+U+rVV10 is usually too narrow, so it needn't be nearer the real one than the gap without.", "r²SCAN+U+rVV10 can choose the wrong magnetic order, or give one to a crystal that really has none."], "caution": "Some of these results are doubtful; see the notes after them.", "structure": {"cell": {"a": 7.582, "b": 8.03, "c": 10.288, "beta": 109.76}, "sites": [["Rb", "2e", 0.1972, 0.25, 0.0377], ["Rb", "2e", 0.2972, 0.25, 0.5866], ["Co", "2e", 0.8014, 0.25, 0.2146], ["I", "2e", 0.5804, 0.25, 0.3607], ["I", "2e", 0.631, 0.25, 0.9459], ["I", "4f", 0.0242, 0.5056, 0.2792]], "relaxed_in": "r²SCAN+U+rVV10 (U = 2.3 eV on Co)", "starting_structure": "a measured one from the Crystallography Open Database"}, "values": {"has_imaginary_modes": null, "highest_frequency_cm-1": 219, "optical_frequencies_at_gamma_cm-1": [6, 15, 25, 27, 28, 33, 37, 41, 41, 43, 44, 49, 49, 51, 51, 55, 57, 59, 63, 65, 65, 68, 68, 70, 72, 76, 77, 82, 83, 93, 93, 129, 129, 200, 202, 202, 203, 210, 212], "highest_longitudinal_frequency_at_gamma_cm-1": 218, "frequencies_at_zone_boundary_cm-1": {"q = (1/2, 0, 1/2)": [4, 13, 18, 19, 20, 24, 25, 25, 32, 34, 39, 40, 43, 46, 46, 49, 54, 54, 57, 60, 61, 64, 65, 65, 67, 71, 72, 74, 77, 78, 81, 83, 91, 92, 129, 129, 198, 203, 203, 203, 212, 219], "q = (1/2, 0, 0)": [7, 9, 14, 20, 31, 31, 32, 35, 35, 38, 39, 41, 41, 42, 45, 49, 50, 52, 53, 54, 57, 58, 59, 66, 68, 70, 72, 74, 76, 82, 84, 85, 92, 94, 128, 130, 199, 202, 202, 204, 213, 217], "q = (0, 0, 1/2)": [15, 20, 21, 22, 22, 23, 24, 28, 33, 38, 38, 39, 41, 43, 45, 51, 53, 54, 54, 57, 59, 61, 61, 64, 66, 68, 70, 71, 74, 79, 87, 88, 93, 97, 129, 129, 200, 202, 203, 208, 212, 212], "q = (1/2, 1/2, 0)": [15, 15, 23, 23, 32, 32, 33, 33, 38, 38, 39, 39, 43, 43, 46, 46, 54, 54, 58, 58, 62, 62, 66, 66, 70, 70, 75, 75, 77, 77, 83, 83, 90, 90, 126, 126, 198, 199, 207, 207, 212, 212], "q = (1/2, 1/2, 1/2)": [15, 15, 24, 24, 25, 25, 32, 32, 37, 37, 38, 38, 43, 43, 48, 48, 56, 56, 62, 62, 66, 66, 66, 66, 70, 70, 74, 74, 76, 76, 79, 79, 89, 89, 126, 126, 198, 198, 207, 207, 212, 212], "q = (0, 1/2, 0)": [16, 16, 20, 20, 24, 24, 27, 27, 37, 37, 43, 43, 46, 46, 49, 49, 52, 52, 59, 59, 66, 66, 67, 67, 71, 71, 73, 73, 76, 76, 81, 81, 90, 90, 126, 126, 198, 198, 208, 208, 210, 210], "q = (0, 1/2, 1/2)": [20, 20, 23, 23, 24, 24, 29, 29, 37, 37, 41, 41, 44, 44, 49, 49, 55, 55, 61, 61, 63, 63, 67, 67, 68, 68, 74, 74, 76, 76, 82, 82, 90, 90, 126, 126, 198, 198, 206, 206, 212, 212]}, "dispersion_cm-1": {"(ζ, 0, 0)": {"ζ = 0": [0, 0, 0, 6, 15, 25, 27, 29, 33, 37, 41, 41, 43, 44, 49, 49, 51, 51, 55, 57, 59, 65, 65, 68, 68, 68, 70, 76, 76, 77, 82, 86, 93, 95, 129, 130, 200, 202, 203, 203, 210, 216], "ζ = 1/4*": [2, 8, 14, 19, 21, 24, 29, 30, 35, 36, 40, 41, 43, 44, 47, 49, 51, 51, 56, 57, 58, 59, 64, 66, 68, 70, 71, 74, 77, 79, 83, 86, 93, 94, 128, 130, 200, 202, 203, 203, 211, 217], "ζ = 1/2": [7, 9, 14, 20, 31, 31, 32, 35, 35, 38, 39, 41, 41, 42, 45, 49, 50, 52, 53, 54, 57, 58, 59, 66, 68, 70, 72, 74, 76, 82, 84, 85, 92, 94, 128, 130, 199, 202, 202, 204, 213, 217]}, "(0, ζ, 0)": {"ζ = 0": [0, 0, 0, 15, 23, 25, 27, 29, 33, 37, 41, 41, 43, 44, 49, 49, 51, 51, 55, 58, 59, 63, 65, 68, 68, 70, 72, 74, 76, 77, 82, 83, 93, 93, 129, 129, 200, 203, 203, 208, 210, 212], "ζ = 1/4*": [7, 12, 18, 18, 23, 25, 28, 30, 36, 37, 38, 42, 44, 47, 49, 49, 51, 53, 57, 59, 62, 63, 65, 67, 69, 71, 73, 73, 76, 77, 82, 82, 92, 92, 127, 127, 199, 200, 206, 209, 209, 211], "ζ = 1/2": [16, 16, 20, 20, 24, 24, 27, 27, 37, 37, 43, 43, 46, 46, 49, 49, 52, 52, 59, 59, 66, 66, 67, 67, 71, 71, 73, 73, 76, 76, 81, 81, 90, 90, 126, 126, 198, 198, 208, 208, 210, 210]}, "(0, 0, ζ)": {"ζ = 0": [0, 0, 0, 6, 15, 25, 27, 29, 33, 37, 41, 41, 43, 44, 49, 49, 51, 51, 55, 57, 59, 63, 65, 65, 68, 68, 70, 72, 76, 82, 82, 86, 93, 98, 129, 129, 200, 202, 203, 208, 210, 213], "ζ = 1/4*": [9, 11, 13, 18, 20, 24, 28, 29, 32, 34, 38, 40, 43, 44, 47, 50, 51, 54, 56, 57, 60, 62, 63, 64, 67, 68, 70, 72, 74, 80, 85, 87, 93, 98, 129, 129, 200, 202, 203, 208, 210, 213], "ζ = 1/2": [15, 20, 21, 22, 22, 23, 24, 28, 33, 38, 38, 39, 41, 43, 45, 51, 53, 54, 54, 57, 59, 61, 61, 64, 66, 68, 70, 71, 74, 79, 87, 88, 93, 97, 129, 129, 200, 202, 203, 208, 212, 212]}}, "density_of_states": {"bin_width_cm-1": 20, "percent_of_modes": [7, 19, 21, 24, 9, 0, 5, 0, 0, 3, 11], "percent_imaginary": "<0.1"}, "mean_frequency_cm-1": null, "zero_point_energy_meV_per_atom": null, "vibrational_entropy_J_per_K_mol_atoms": null, "isochoric_heat_capacity_J_per_K_mol_atoms": null}, "ground_state": {"method": "r²SCAN+U+rVV10", "program": "our DFT code", "energy_above_hull_meV_per_atom": 0, "magnetic_order": "antiferromagnetic"}, "notes_on_the_results": {"notes": ["The force constants are from frozen waves at 8 distinct wavevectors, on a superlattice that is at least 15 Å across. One more wave was calculated, where the interpolation was imaginary.", "It isn't settled whether any mode is imaginary. The lowest calculated mode is 4i cm⁻¹ at q = (1/3, 0, −1/6). That mode's stiffness is within the calculation's noise of zero. It has 88% of its kinetic energy on I. I moves furthest.", "The sums over the modes don't count as values, since they need every mode to be real, which is in doubt. With every imaginary mode taken as a real one of the same size, the sums over the zone give a mean frequency of 78 cm⁻¹, a zero-point energy of 14.5 meV per atom, and at 298 K an entropy of 56.0 and a heat capacity of 24.5 J/(K·mol of atoms). The lowest gap in the spectrum runs from 98 to 126 cm⁻¹.", "The forces are those of its calculated antiferromagnetic order at 0 K.", "The dispersion's lines are in the reciprocal axes of the conventional cell, and run from Γ up to the wave that doubles the primitive cell. A point with * is interpolated, which is least sure for the lowest branches, and can make a real mode imaginary. At ζ = 0 the longitudinal modes have their shift for that direction. The moments make some equivalent directions unlike. Each line is only one of those, and its indices don't say which. Here the interpolation may well make the lowest modes too soft.", "The remaining notes are on the crystal's structure and ground state.", "The ground state's band edges weren't searched for again with spin–orbit coupling, so its gap with that may be too wide."]}, "run_times": {"this_property": ["Our DFT code, r²SCAN+U+rVV10 single point, 191 runs (spin-polarised): from 34 s (28 atoms, 16 k-points) to 2.9 min (56 atoms, 8 k-points) on 16 vCPUs, summing to 4.5 h.", "Our DFT code, r²SCAN+U+rVV10 single point, 21 runs (168 atoms, 3 k-points, spin-polarised): 2.5 to 4.6 min each on 32 vCPUs (AMD EPYC), summing to 79 min.", "Our DFT code, PBEsol+U single point, 4 runs (28 atoms, 12 k-points, spin-polarised): 19 to 21 s each on 16 vCPUs (AMD EPYC), summing to 80 s.", "Our DFT code, PBEsol+U search for the lowest filling of the orbitals (28 atoms, 3 k-points, spin-polarised, light settings): 2.4 min on 4 vCPUs (AMD EPYC).", "Our DFT code, PBEsol+U search for the lowest filling of the orbitals (28 atoms, 4 k-points, spin-polarised, light settings): 67 s on 16 vCPUs (AMD EPYC).", "Our DFT code, PBEsol+U relaxation, 3 runs (28 atoms, spin-polarised): from 70 s (12 k-points, 10 steps) to 1.8 min (12 k-points, 8 steps) on 16 vCPUs (AMD EPYC), summing to 4.1 min.", "Our DFT code, PBEsol+U single point with band energies, 2 runs (28 atoms, 48 k-points, spin-polarised): 1.9 min (bands at 48 k-points) and 2.8 min (bands at 44 k-points) on 16 vCPUs (AMD EPYC).", "Our DFT code, PBEsol+U DFPT permittivity and Born charges with their ground state (28 atoms, 18 k-points, further k-points of its own for the field's response, spin-polarised): 8.2 min on 16 vCPUs (AMD EPYC).", "phonopy, phonon spectrum and thermal properties from given force constants (14 atoms): 5 s on 4 vCPUs (AMD EPYC).", "phonopy, phonon density of states from given force constants (14 atoms): 2 s on 4 vCPUs (AMD EPYC).", "phonopy, phonon dispersion from given force constants (14 atoms): 2 s on 4 vCPUs (AMD EPYC).", "Together these used 119 vCPU-hours."]}}